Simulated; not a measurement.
{"formula": "Cs2PbCl4", "space_group": "I4/mmm", "property": "Bader charges", "method": {"name": "r²SCAN+rVV10, with Bader's analysis of the density", "program": "our DFT code", "known_error": "In our tests on over 100 crystals, our DFT code's and VASP's mean charges of an element differed by 0.01 e in the median, and by about 0.3 e at most, in perchlorates, where our DFT code's match a calculation with all the electrons."}, "notes": ["Sites are numbered by element in the order of the structure's list, and are given only where an element's atoms differ by 0.05 e or more.", "A Bader charge is not an oxidation state: in a salt it's usually smaller, and in an alloy it also counts how the atoms share the space.", "Our own script averages the atoms' charges, and gives any maximum of the density on a bond between two like atoms of a non-metal or metalloid to those atoms.", "The values leave out spin–orbit coupling.", "The remaining notes are on the crystal's structure and ground state.", "Without spin–orbit coupling, the gap in r²SCAN+rVV10 of a halide of Tl or Pb is typically about 10% too narrow.", "With spin–orbit coupling a gap in r²SCAN+rVV10 is usually too narrow, so it needn't be nearer the real one than the gap without."], "structure": {"cell": {"a": 5.591, "c": 17.233}, "sites": [["Cs", "4e", 0, 0, 0.3604], ["Pb", "2a", 0, 0, 0], ["Cl", "4c", 0, 0.5, 0], ["Cl", "4e", 0, 0, 0.1656]], "relaxed_in": "r²SCAN+rVV10", "starting_structure": "a calculated one, made by putting other elements into a structure from the Materials Project or the Crystallography Open Database and relaxing it with the learned potential PET-OMat"}, "values": {"mean_charges_e": {"Cs": 0.89, "Pb": 1.3, "Cl": -0.77}, "charges_of_unlike_sites_e": {"Cl1": -0.74, "Cl2": -0.8}, "mean_basin_volumes_Å3": {"Cs": 41.1, "Pb": 22.5, "Cl": 36.8}}, "ground_state": {"method": "r²SCAN+rVV10", "program": "our DFT code", "energy_above_hull_meV_per_atom": 31, "magnetic_order": "none"}, "notes_on_the_results": {"notes": ["The basins leave out 7% of the cell, where the density is under 0.001 electrons per bohr³."]}, "run_times": {"this_property": ["Our DFT code, r²SCAN+rVV10 single point with Bader charges (7 atoms, 147 k-points): 21 s on 4 vCPUs (Intel Xeon)."]}}